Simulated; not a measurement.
{"material": "amorphous SiO₂/largely crystalline HfO₂ with an oxide layer of 50% Rb and 50% Tb", "family": "dipole layers between amorphous silica and largely crystalline hafnia", "design": {"dopant": "Rb", "codopant": "Tb", "share": 50}, "added_cations_1e14_per_cm2": {"Rb": 3.63, "Tb": 3.63}, "method": "Learned potentials made this structure. NEP89 quenched the two films, and PET-MAD relaxed them, and then, with every mass set to 25 u, melted the middle of the stack at 5000 K, held it at 3200 K for 4.5 ps, cooled it to 1400 K in 9 ps and then to 100 K, and relaxed it. r²SCAN in our DFT code at 500 eV (PAW, Γ point, dipole correction) then relaxed it for up to 12 steps, towards 0.12 eV/Å. Atoms tagged 0 stayed where the potentials put them, and those tagged 2 moved as one body. The undoped stacks' and crystalline oxides' values were calculated beforehand in our DFT code, with the same PAW files. A threshold shift is the vacuum step of a blank, which is the same stack with a layer of HfO₂, less this stack's. The learned potential is poor for open 4f shells, so it melted Y in place of Tb, and only the DFT relaxation tells the two apart. There Tb is trivalent, with its 4f electrons held in the core, so their levels are left out of the gap.", "check_against_measurements": "This method missed its check: for six elements, differences between mean shifts were 0.32 V off, where 0.25 was allowed and predicting no change gives 0.44. That supports a large change's direction, and not its size. The other quantities are unchecked. No measured shift was compared for Rb. No measured shift was compared for Tb.", "limits": "There is no silicon channel, gate metal or fixed charge, and the layer was put at the interface by hand. The potentials have no explicit long-range electrostatics. PET-MAD's energies favour large dipoles more than r²SCAN's do, so it probably exaggerates differences between layers. The slab's free faces can set its gap. The melt's height is fixed by an assumed volume for each oxide, which the added thickness mostly repeats.", "note": "This is one small glass. Its step scatters from glass to glass by 0.6 to 1.2 V, depending on the layer, so only the mean of many is a prediction. A state's shares are as our DFT code divides it among the atoms, and another division would give other shares.", "caution": "Some of these results are doubtful; see the notes after them.", "zero_of_the_shifts": "The blank only adds HfO₂ to HfO₂, which should shift nothing, yet its vacuum step lies 0.26 ± 0.05 V from that of the stack with no layer, for an unknown cause. So the zero of these shifts is unsure by about that much, and those from the blank were mostly more negative than the measured ones.", "threshold_shift_of_all_cells_V": {"mean": -1.155, "standard_error": 0.095, "cells": 125, "mean_from_the_stack_with_no_layer": -0.887}, "r2SCAN": {"vacuum_step_hafnia_less_silica_eV": 0.274, "slab_gap_eV": 4.118, "highest_filled_state_shares": {"Si": 0.01, "O": 0.95, "Hf": 0.03, "Tb": 0.02, "Rb": 0.0}, "lowest_empty_state_shares": {"Si": 0.21, "O": 0.68, "Hf": 0.04, "Tb": 0.02, "Rb": 0.05}, "threshold_shift_V": -1.783, "largest_force_left_eV_per_angstrom": 0.071, "dopants": {"Rb": {"effective_coordination_number": 5.23, "oxygen_bond_angstrom": 2.966, "share_of_its_oxygens_on_Si": 0.67, "share_of_its_oxygens_on_Hf": 0.38}, "Tb": {"effective_coordination_number": 4.95, "oxygen_bond_angstrom": 2.255, "share_of_its_oxygens_on_Si": 0.44, "share_of_its_oxygens_on_Hf": 0.56}}, "Si_O_Si_bridges": 43, "oxygens_on_one_Si": 11, "O_O_bonds": 0}, "structure_from_the_learned_potentials": {"cell_angstrom": [10.5, 10.5, 30.0], "elements": "Si O O O O O O Si O Si O O Si O Si Si O O O O O O O Si O Si Si Si O Si O O Si O Si O O O Si Si O O O O O O Si Si O O O O O O Si Si O O O O O Si Si O O O O Si O Si O Si O Hf Hf O Hf Hf Hf O O Hf Hf O O Hf Hf O Hf O O O O O O O Hf O Hf Hf O O O Hf O O O O O O Hf O O Hf O O O Hf O O O Hf O O O Hf O Hf O O O O O O O Hf Hf O Hf Hf O O O O O Tb Tb Rb O Rb O O O Rb O O O Rb Tb Tb", "tags": "0001010101010001011001101010100111000001011010011110001100101100101111101222212122212212112121222111122122112211111112222221122111212121122121111111111111111111", "positions_angstrom": [[4.192, 7.309, 6.586], [10.113, 2.678, 7.262], [5.676, 0.878, 5.464], [4.863, 4.71, 12.232], [7.445, 2.252, 6.969], [6.374, 6.692, 18.901], [2.158, 2.069, 6.74], [6.039, 6.681, 17.24], [2.629, 6.923, 6.358], [1.2, 1.003, 12.61], [1.363, 6.406, 8.686], [2.574, 5.648, 10.998], [7.486, 5.762, 8.92], [6.693, 7.176, 8.807], [5.198, 10.013, 6.283], [8.632, 0.244, 10.115], [8.448, 8.192, 6.719], [7.665, 5.573, 10.524], [9.191, 7.879, 11.144], [10.499, 6.681, 6.318], [5.989, 3.708, 5.596], [3.718, 3.302, 10.407], [1.104, 7.808, 10.942], [3.377, 1.341, 7.536], [9.895, 8.96, 13.241], [1.363, 6.176, 7.058], [9.398, 10.346, 13.941], [5.959, 2.256, 6.346], [4.529, 7.364, 13.408], [1.162, 3.162, 7.422], [6.44, 9.789, 7.304], [8.943, 5.668, 12.709], [1.235, 6.285, 10.352], [10.054, 10.233, 10.707], [8.837, 1.728, 7.566], [5.156, 6.067, 6.226], [8.263, 9.516, 9.122], [6.666, 4.734, 7.966], [5.213, 7.354, 9.424], [9.943, 4.479, 12.027], [4.788, 8.552, 5.68], [5.614, 9.666, 12.77], [4.836, 5.78, 9.825], [4.737, 2.256, 7.446], [7.796, 0.057, 13.811], [1.644, 3.34, 8.977], [6.424, 5.077, 6.372], [5.473, 8.097, 12.349], [6.042, 1.784, 12.881], [7.466, 0.37, 11.199], [8.944, 3.29, 11.697], [8.926, 6.031, 8.237], [8.643, 1.626, 9.174], [3.774, 10.405, 6.952], [6.71, 0.37, 12.641], [8.25, 6.721, 11.674], [4.245, 7.67, 8.183], [7.83, 5.786, 5.871], [5.014, 8.234, 10.744], [1.404, 4.589, 6.735], [2.023, 1.657, 13.842], [0.038, 8.914, 11.682], [8.938, 6.659, 6.726], [8.978, 0.225, 6.954], [10.14, 1.088, 13.173], [2.813, 1.052, 9.033], [0.029, 5.281, 10.701], [2.439, 2.38, 10.023], [1.55, 1.857, 11.232], [3.989, 4.868, 10.889], [6.901, 7.308, 12.342], [8.029, 9.513, 7.512], [5.756, 5.308, 16.47], [9.554, 1.542, 24.11], [4.307, 9.375, 23.009], [0.808, 7.936, 24.533], [6.055, 1.54, 24.11], [1.452, 2.852, 18.363], [9.554, 6.791, 24.109], [4.309, 9.482, 20.907], [2.556, 8.259, 22.716], [7.804, 9.378, 23.012], [2.556, 6.788, 24.106], [9.855, 2.05, 18.97], [0.802, 5.496, 24.475], [0.806, 4.125, 23.007], [9.494, 5.403, 20.266], [7.8, 5.498, 24.482], [2.599, 0.196, 20.394], [0.733, 9.896, 20.85], [7.806, 2.69, 24.536], [3.204, 2.13, 17.75], [6.056, 3.011, 22.72], [5.989, 4.107, 18.941], [7.807, 7.94, 24.536], [4.305, 7.937, 24.534], [7.804, 4.128, 23.01], [10.242, 4.514, 15.61], [9.537, 1.167, 17.029], [6.065, 0.318, 20.311], [7.909, 9.596, 20.797], [2.556, 3.008, 22.715], [4.303, 2.687, 24.534], [4.14, 8.285, 19.065], [7.801, 0.249, 24.484], [9.544, 0.289, 22.525], [9.223, 10.167, 18.404], [5.974, 9.396, 18.921], [0.808, 2.687, 24.534], [2.551, 0.284, 22.524], [2.63, 5.654, 20.336], [9.405, 7.203, 19.746], [4.275, 4.251, 20.856], [4.377, 2.847, 19.168], [2.7, 4.389, 18.768], [2.853, 4.472, 15.052], [0.714, 2.149, 16.569], [0.806, 9.375, 23.008], [9.554, 8.263, 22.721], [6.051, 0.288, 22.524], [0.802, 0.246, 24.477], [4.305, 4.126, 23.007], [2.552, 5.534, 22.523], [7.805, 1.624, 20.521], [4.331, 1.466, 20.574], [6.056, 6.788, 24.109], [6.05, 5.537, 22.523], [5.899, 5.474, 20.427], [2.338, 7.162, 19.177], [0.803, 4.69, 20.741], [4.306, 0.246, 24.48], [6.795, 4.32, 14.342], [6.056, 8.261, 22.721], [2.922, 9.781, 18.683], [9.543, 5.538, 22.523], [7.721, 2.958, 18.992], [9.493, 0.398, 20.347], [9.555, 3.012, 22.721], [2.556, 1.539, 24.107], [1.241, 3.452, 14.748], [4.305, 5.495, 24.479], [6.038, 1.664, 18.693], [7.755, 4.46, 20.857], [8.912, 4.61, 18.494], [1.438, 9.919, 12.254], [7.959, 8.378, 18.711], [6.93, 3.673, 12.341], [1.036, 6.782, 16.846], [4.711, 7.624, 17.177], [3.058, 9.504, 14.624], [1.74, 1.931, 20.025], [4.389, 6.786, 20.557], [0.668, 4.106, 12.981], [5.4, 1.825, 15.741], [8.045, 2.495, 16.939], [9.687, 10.362, 15.525], [7.547, 7.138, 16.766], [1.328, 9.297, 8.54], [4.74, 5.374, 14.414], [8.156, 4.756, 16.051]]}, "structure_after_r2SCAN": {"cell_angstrom": [10.5, 10.5, 30.0], "elements": "Si O O O O O O Si O Si O O Si O Si Si O O O O O O O Si O Si Si Si O Si O O Si O Si O O O Si Si O O O O O O Si Si O O O O O O Si Si O O O O O Si Si O O O O Si O Si O Si O Hf Hf O Hf Hf Hf O O Hf Hf O O Hf Hf O Hf O O O O O O O Hf O Hf Hf O O O Hf O O O O O O Hf O O Hf O O O Hf O O O Hf O O O Hf O Hf O O O O O O O Hf Hf O Hf Hf O O O O O Tb Tb Rb O Rb O O O Rb O O O Rb Tb Tb", "tags": "0001010101010001011001101010100111000001011010011110001100101100101111101222212122212212112121222111122122112211111112222221122111212121122121111111111111111111", "positions_angstrom": [[4.192, 7.309, 6.586], [10.113, 2.678, 7.262], [5.676, 0.878, 5.464], [4.905, 4.729, 12.172], [7.445, 2.252, 6.969], [6.574, 6.942, 18.631], [2.158, 2.069, 6.74], [6.251, 6.93, 16.98], [2.629, 6.923, 6.358], [1.251, 1.008, 12.58], [1.363, 6.406, 8.686], [2.599, 5.657, 10.976], [7.486, 5.762, 8.92], [6.693, 7.176, 8.807], [5.198, 10.013, 6.283], [8.681, 0.24, 10.103], [8.448, 8.192, 6.719], [7.683, 5.582, 10.521], [9.235, 7.884, 11.089], [10.499, 6.681, 6.318], [5.989, 3.708, 5.596], [3.741, 3.306, 10.368], [1.149, 7.83, 10.913], [3.377, 1.341, 7.536], [9.879, 8.992, 13.17], [1.363, 6.176, 7.058], [9.456, 10.385, 13.897], [5.959, 2.256, 6.346], [4.552, 7.425, 13.355], [1.162, 3.162, 7.422], [6.44, 9.789, 7.304], [9.031, 5.698, 12.686], [1.264, 6.306, 10.342], [10.125, 10.228, 10.627], [8.837, 1.728, 7.566], [5.156, 6.067, 6.226], [8.263, 9.516, 9.122], [6.666, 4.734, 7.966], [5.213, 7.354, 9.424], [10.008, 4.499, 11.974], [4.788, 8.552, 5.68], [5.694, 9.686, 12.75], [4.84, 5.778, 9.785], [4.737, 2.256, 7.446], [7.849, 0.123, 13.833], [1.644, 3.34, 8.977], [6.424, 5.077, 6.372], [5.53, 8.129, 12.321], [6.07, 1.793, 12.826], [7.559, 0.363, 11.22], [9.013, 3.313, 11.641], [8.926, 6.031, 8.237], [8.643, 1.626, 9.174], [3.774, 10.405, 6.952], [6.776, 0.392, 12.642], [8.303, 6.736, 11.656], [4.245, 7.67, 8.183], [7.83, 5.786, 5.871], [5.051, 8.254, 10.728], [1.404, 4.589, 6.735], [2.104, 1.677, 13.77], [0.087, 8.936, 11.647], [8.938, 6.659, 6.726], [8.978, 0.225, 6.954], [10.183, 1.113, 13.095], [2.813, 1.052, 9.033], [0.043, 5.316, 10.645], [2.455, 2.384, 10.01], [1.567, 1.851, 11.2], [4.004, 4.87, 10.856], [6.952, 7.324, 12.33], [8.029, 9.513, 7.512], [5.965, 5.518, 16.294], [9.77, 1.77, 23.841], [4.522, 9.604, 22.74], [1.024, 8.165, 24.265], [6.271, 1.769, 23.842], [1.664, 3.083, 18.142], [9.77, 7.02, 23.84], [4.525, 9.698, 20.63], [2.772, 8.487, 22.448], [8.02, 9.607, 22.743], [2.772, 7.016, 23.837], [10.058, 2.293, 18.745], [1.018, 5.724, 24.207], [1.021, 4.353, 22.739], [9.708, 5.625, 20.003], [8.016, 5.726, 24.214], [2.81, 0.407, 20.128], [0.953, 10.111, 20.592], [8.022, 2.919, 24.267], [3.412, 2.356, 17.519], [6.272, 3.239, 22.452], [6.206, 4.34, 18.689], [8.023, 8.168, 24.268], [4.521, 8.165, 24.266], [8.02, 4.356, 22.742], [10.464, 4.656, 15.456], [9.733, 1.373, 16.845], [6.284, 0.538, 20.054], [8.122, 9.822, 20.538], [2.771, 3.237, 22.446], [4.519, 2.916, 24.266], [4.364, 8.511, 18.805], [8.016, 0.477, 24.216], [9.759, 0.517, 22.256], [9.46, 10.397, 18.206], [6.205, 9.628, 18.65], [1.024, 2.915, 24.265], [2.767, 0.512, 22.255], [2.848, 5.894, 20.075], [9.597, 7.425, 19.53], [4.495, 4.49, 20.592], [4.591, 3.08, 18.933], [2.919, 4.62, 18.519], [2.995, 4.568, 14.954], [0.925, 2.296, 16.374], [1.022, 9.603, 22.739], [9.77, 8.491, 22.452], [6.266, 0.516, 22.256], [1.018, 0.474, 24.209], [4.521, 4.354, 22.739], [2.768, 5.762, 22.254], [8.015, 1.852, 20.294], [4.537, 1.683, 20.313], [6.272, 7.017, 23.841], [6.265, 5.766, 22.254], [6.117, 5.71, 20.159], [2.565, 7.387, 18.898], [1.021, 4.911, 20.454], [4.522, 0.474, 24.211], [6.915, 4.345, 14.215], [6.272, 8.49, 22.452], [3.152, 10.008, 18.407], [9.759, 5.766, 22.255], [7.929, 3.184, 18.776], [9.712, 0.631, 20.12], [9.771, 3.241, 22.452], [2.771, 1.767, 23.839], [1.407, 3.532, 14.63], [4.521, 5.723, 24.21], [6.26, 1.897, 18.462], [7.971, 4.676, 20.588], [9.111, 4.849, 18.226], [1.473, 9.92, 12.242], [8.2, 8.608, 18.425], [6.968, 3.672, 12.242], [1.428, 6.852, 16.502], [4.925, 7.873, 16.88], [3.306, 9.691, 14.678], [1.938, 2.144, 19.782], [4.608, 7.016, 20.29], [0.778, 4.129, 12.855], [5.657, 1.922, 15.665], [8.263, 2.703, 16.715], [9.836, 10.434, 15.451], [7.748, 7.369, 16.472], [1.264, 9.317, 8.462], [4.875, 5.457, 14.337], [8.358, 4.957, 15.85]]}, "notes_on_the_results": {"known_limit": "Where our DFT code holds a lanthanide's 4f shell in the core, it uses pslibrary's PAW files with an added f projector. That projector was set by agreement with VASP, so a repeat in VASP isn't wholly independent. "}, "run_times": ["melt and quench of 2 cells with the learned potential PET-MAD, 64 runs (160 atoms): 2,003 to 4,885 s each on 4 vCPUs (AMD EPYC, Intel Xeon).", "r²SCAN relaxation in our DFT code, 125 runs (160 atoms): 117 to 984 s each on 16 vCPUs (AMD EPYC, Intel Xeon).", "HSE06 single point in our DFT code, 4 runs (160 atoms): 508 to 634 s each on 16 vCPUs (AMD EPYC)."]}